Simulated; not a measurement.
{"formula": "Hg3H2As2O8", "space_group": "C2/c", "property": "dielectric response", "method": {"name": "r²SCAN perturbation theory for the field, and r²SCAN+rVV10 finite displacements for the vibrations, at 0 K", "program": "dft"}, "notes": ["Any group that turns in the real crystal, and would add to the static permittivity, is held here in one orientation.", "The indices and the reflectance, at normal incidence, hold well below the gap and above the vibrations, and the polarisability is by Clausius and Mossotti's relation. A single permittivity is a mean over directions, and the single index and the reflectance follow from the mean electronic permittivity. The principal indices are listed lowest first, and the birefringence is their spread.", "Tensors have x along a and y in the plane of a and b, and a Born tensor is that of the atom at its site's listed position, with a row for each direction of the field. An element's sites are numbered in the structure's order.", "The listed frequencies are harmonic, at Γ and transverse, with each degenerate set given once. Stability away from Γ wasn't calculated.", "The values leave out spin–orbit coupling.", "The remaining notes are on the crystal's structure and ground state.", "The gap in r²SCAN+rVV10 is typically 20 to 30% too narrow, by our tests."], "caution": "Some of these results are doubtful; see the notes after them.", "structure": {"cell": {"a": 12.972, "b": 8.022, "c": 9.511, "beta": 126.44}, "sites": [["Hg", "4e", 0, 0.253, 0.25], ["Hg", "8f", 0.0698, 0.3505, 0.9162], ["H", "8f", 0.1476, 0.0389, 0.8282], ["As", "8f", 0.198, 0.0781, 0.6337], ["O", "8f", 0.1046, 0.0154, 0.6983], ["O", "8f", 0.1325, 0.2593, 0.5205], ["O", "8f", 0.1525, 0.3778, 0.1901], ["O", "8f", 0.1991, 0.0733, 0.0137]], "relaxed_in": "r²SCAN+rVV10", "starting_structure": "a calculated one from the Materials Project"}, "values": {"static_permittivity": 10.3, "electronic_permittivity": 4.25, "ionic_permittivity": 6.06, "refractive_index": 2.06, "principal_refractive_indices": [1.922, 1.949, 2.295], "birefringence": 0.373, "reflectance_below_the_gap": 0.12, "electronic_polarisability_Å3_per_formula_unit": 24.7, "static_permittivity_tensor": [[10.9, 0, -0.5], [0, 9.34, 0], [-0.5, 0, 10.7]], "electronic_permittivity_tensor": [[3.69, 0, -0.02], [0, 3.8, 0], [-0.02, 0, 5.27]], "born_charges_e": [{"site": "Hg1", "mean": 2.47, "tensor": [[2.45, 0, -0.11], [0, 2.09, 0], [-0.08, 0, 2.87]]}, {"site": "Hg2", "mean": 1.77, "tensor": [[1.46, -0.07, -0.04], [-0.1, 1.32, -0.08], [-0.04, -0.14, 2.52]]}, {"site": "H", "mean": 0.91, "tensor": [[0.46, -0.16, -0.77], [-0.02, 0.33, -0.1], [-0.37, 0.25, 1.92]]}, {"site": "As", "mean": 3.84, "tensor": [[3.51, -0.45, 0.07], [-0.21, 3.62, 0.28], [0.45, -0.55, 4.39]]}, {"site": "O1", "mean": -1.76, "tensor": [[-2.05, -0.19, 0.77], [-0.31, -1.24, 0.17], [0.57, -0.01, -2.0]]}, {"site": "O2", "mean": -1.83, "tensor": [[-1.21, 0.3, -0.12], [0.26, -1.87, 0.69], [-0.09, 0.98, -2.42]]}, {"site": "O3", "mean": -2.13, "tensor": [[-1.73, -0.11, -0.25], [-0.17, -1.15, -0.37], [-0.46, -0.32, -3.5]]}, {"site": "O4", "mean": -2.02, "tensor": [[-1.68, -0.32, 0.39], [-0.25, -2.05, 0.67], [-0.01, 0.57, -2.34]]}], "infrared_active_frequencies_cm-1": [42, 48, 52, 58, 80, 83, 84, 98, 100, 124, 131, 134, 166, 190, 217, 231, 240, 261, 272, 279, 314, 331, 366, 389, 425, 428, 463, 496, 741, 745, 773, 783, 806, 823, 825, 843, 908, 927, 1305, 1313, 2514, 2594], "permittivity_that_each_adds": [0.0, 0.26, 0.14, 0.0, 0.33, 0.71, 0.58, 0.74, 0.17, 0.0, 0.53, 0.05, 0.0, 0.04, 0.05, 0.0, 0.12, 0.21, 0.14, 0.0, 0.1, 0.16, 0.69, 0.02, 0.05, 0.02, 0.04, 0.03, 0.01, 0.11, 0.27, 0.13, 0.09, 0.0, 0.08, 0.0, 0.01, 0.04, 0.01, 0.0, 0.12, 0.0], "other_optical_frequencies_cm-1": [36, 42, 43, 45, 56, 63, 64, 74, 87, 101, 116, 124, 131, 142, 144, 175, 184, 211, 244, 247, 268, 276, 282, 335, 339, 379, 400, 414, 421, 452, 490, 739, 741, 768, 775, 809, 814, 832, 843, 914, 923, 1308, 1309, 2520, 2618], "highest_polar_longitudinal_frequency_cm-1": 2605}, "ground_state": {"method": "r²SCAN+rVV10", "program": "dft", "energy_above_hull_meV_per_atom": 4, "magnetic_order": "none"}, "notes_on_the_results": {"notes": ["Of the 6.06 that the ions add to the mean permittivity, 0.74 comes from the vibration at 98 cm⁻¹ (kinetic energy 40% O, 31% Hg and 29% As), 0.71 from that at 83 cm⁻¹ (52% Hg, 30% O and 18% As) and 0.69 from that at 366 cm⁻¹ (84% O and 12% As). The lowest vibration that adds 0.1 or more is at 48 cm⁻¹ (85% Hg), and adds 0.26. The polar vibrations' mean frequency, weighted by what each adds and taken over inverse squares, is 105 cm⁻¹.", "The lowest optical vibration's kinetic energy is 92% Hg, and the highest one's 92% H.", "A proton lies in a short hydrogen bond, which harmonic vibrations describe poorly.", "The structure's symmetry forbids piezoelectricity."], "on_the_method": {"known_error": "In our tests against measurements, in r²SCAN, electronic permittivities of main-group and closed-shell compounds were typically 4% too high (65 crystals), and static ones under 20 were 4% off (85, mostly measured at room temperature), but no tested crystal was molecular or hydrogen-bonded."}}, "run_times": {"this_property": ["r²SCAN+rVV10 finite-difference Γ-point phonons with their ground state (30 atoms, 45 k-points): 17 min on 16 vCPUs (Intel Xeon).", "r²SCAN DFPT permittivity and Born charges with their ground state (30 atoms, 45 k-points, further k-points of its own for the field's response): 63 s on 16 vCPUs (Intel Xeon).", "Together these used 4.8 vCPU-hours."]}}